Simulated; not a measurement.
{"material": "amorphous SiO₂/largely crystalline HfO₂ with an oxide layer of 50% Ga and 50% Y", "family": "dipole layers between amorphous silica and largely crystalline hafnia", "design": {"dopant": "Ga", "codopant": "Y", "share": 50}, "added_cations_1e14_per_cm2": {"Ga": 3.63, "Y": 3.63}, "method": "Learned potentials made this structure. NEP89 quenched the two films, and PET-MAD relaxed them, and then, with every mass set to 25 u, melted the middle of the stack at 5000 K, held it at 3200 K for 4.5 ps, cooled it to 1400 K in 9 ps and then to 100 K, and relaxed it. r²SCAN at 500 eV (PAW, Γ point, dipole correction) then relaxed it for up to 12 steps, towards 0.12 eV/Å. Atoms tagged 0 stayed where the potentials put them, and those tagged 2 moved as one body. The undoped stacks' and crystalline oxides' values were calculated beforehand in the DFT code, with the same PAW files. A threshold shift is the vacuum step of a blank, which is the same stack with a layer of HfO₂, less this stack's.", "check_against_measurements": "This method missed its check: for six elements, differences between mean shifts were 0.32 V off, where 0.25 was allowed and predicting no change gives 0.44. That supports a large change's direction, and not its size. The other quantities are unchecked. No measured shift was compared for Ga. Measured with Y alone, in other stacks: −0.14 V for 0.1 nm of its oxide, and −0.22 V for 0.7 nm (Zheng et al., IEEE Transactions on Electron Devices, 2022).", "limits": "There is no silicon channel, gate metal or fixed charge, and the layer was put at the interface by hand. The potentials have no explicit long-range electrostatics. PET-MAD's energies favour large dipoles more than r²SCAN's do, so it probably exaggerates differences between layers. The slab's free faces can set its gap. The melt's height is fixed by an assumed volume for each oxide, which the added thickness mostly repeats.", "note": "This is one small glass. Its step scatters from glass to glass by 0.6 to 1.2 V, depending on the layer, so only the mean of many is a prediction. A state's shares are as the DFT code divides it among the atoms, and another division would give other shares.", "zero_of_the_shifts": "The blank only adds HfO₂ to HfO₂, which should shift nothing, yet its vacuum step lies 0.26 ± 0.05 V from that of the stack with no layer, for an unknown cause. So the zero of these shifts is unsure by about that much, and those from the blank were mostly more negative than the measured ones. This layer's mean shift is negative from the blank and positive from the stack with no layer, so the calculation doesn't show which way it moves a threshold.", "threshold_shift_of_all_cells_V": {"mean": -0.249, "standard_error": 0.071, "cells": 126, "mean_from_the_stack_with_no_layer": 0.009}, "r2SCAN": {"vacuum_step_hafnia_less_silica_eV": -1.879, "slab_gap_eV": 3.862, "highest_filled_state_shares": {"Si": 0.03, "O": 0.95, "Hf": 0.01, "Y": 0.01, "Ga": 0.0}, "lowest_empty_state_shares": {"Si": 0.01, "O": 0.53, "Hf": 0.29, "Y": 0.02, "Ga": 0.15}, "threshold_shift_V": 0.274, "largest_force_left_eV_per_angstrom": 0.62, "dopants": {"Ga": {"effective_coordination_number": 3.88, "oxygen_bond_angstrom": 1.854, "share_of_its_oxygens_on_Si": 0.23, "share_of_its_oxygens_on_Hf": 0.62}, "Y": {"effective_coordination_number": 4.67, "oxygen_bond_angstrom": 2.225, "share_of_its_oxygens_on_Si": 0.5, "share_of_its_oxygens_on_Hf": 0.6}}, "Si_O_Si_bridges": 40, "oxygens_on_one_Si": 16, "O_O_bonds": 0}, "structure_from_the_learned_potentials": {"cell_angstrom": [10.5, 10.5, 29.0], "elements": "Si Si O O Si O O Si O Si Si Si O O O O Si Si O O O O Si O O O O O Si O Si O O O O O Si O Si O Si O O O O O O O O O Si O Si Si Si Si O Si O O O O O Si Si O O O O O O Si O Hf O Hf O O O O O O O O O Hf O Hf Hf O O O O O O Hf Hf O Hf Hf O O O O O O Hf Hf O Hf Hf Hf O O Hf O Hf O O Hf O Hf O O Hf Hf O Hf O O O O O O Hf O O O O Hf O Hf O O Y Y O O O Ga O O Ga Ga O Y O O O Y Ga O O O", "tags": "01100001000110100010110101011010010101101011100000010111000111101101010122212111112121121221121211112112222111212221222222221211222111221122111111111111111111111111", "positions_angstrom": [[4.136, 7.156, 6.38], [6.643, 9.259, 12.256], [7.477, 3.042, 11.348], [8.192, 3.64, 8.698], [0.783, 10.255, 6.032], [3.46, 0.611, 9.064], [5.888, 6.121, 8.599], [5.459, 6.774, 13.771], [10.328, 5.417, 7.977], [1.398, 2.364, 6.526], [1.23, 7.497, 5.951], [3.555, 9.851, 16.289], [7.502, 8.653, 11.009], [1.045, 3.868, 6.102], [2.425, 2.84, 9.967], [9.166, 0.664, 8.897], [3.33, 0.616, 7.457], [4.938, 7.411, 8.995], [3.349, 8.457, 15.55], [4.761, 0.127, 6.917], [4.928, 2.073, 13.235], [6.167, 5.496, 13.171], [5.347, 4.935, 7.576], [3.201, 0.758, 11.63], [4.253, 4.158, 8.486], [0.929, 8.263, 14.109], [7.31, 9.97, 7.133], [1.501, 6.478, 9.796], [9.057, 8.118, 11.02], [4.71, 5.647, 6.261], [8.603, 3.542, 10.331], [0.608, 2.029, 7.906], [0.932, 1.259, 5.396], [1.06, 0.622, 10.128], [3.703, 7.352, 7.939], [3.438, 5.004, 10.904], [5.804, 9.42, 7.201], [4.812, 2.582, 10.695], [9.575, 5.523, 12.494], [8.168, 1.87, 6.752], [10.444, 1.517, 9.306], [9.794, 10.191, 6.628], [7.663, 9.626, 13.496], [5.913, 7.172, 15.351], [4.156, 7.38, 10.386], [0.265, 6.257, 5.508], [1.03, 7.616, 7.58], [5.348, 8.243, 6.133], [2.071, 10.156, 7.05], [5.714, 8.797, 8.705], [7.937, 3.423, 7.125], [9.964, 2.631, 10.32], [8.584, 0.428, 7.375], [2.536, 1.25, 10.199], [3.808, 3.712, 9.998], [2.805, 6.52, 10.77], [6.418, 3.913, 6.948], [10.377, 4.962, 6.415], [2.784, 7.264, 5.523], [5.628, 8.154, 12.888], [10.04, 9.301, 11.419], [9.232, 4.882, 11.044], [8.714, 4.859, 13.761], [0.256, 6.779, 8.746], [4.779, 1.35, 11.804], [9.122, 7.053, 12.257], [2.973, 2.084, 6.827], [9.535, 7.481, 9.559], [0.846, 8.879, 5.181], [2.334, 7.326, 12.089], [8.918, 4.305, 6.17], [8.84, 5.022, 15.436], [3.498, 0.39, 23.755], [10.118, 7.388, 22.292], [5.984, 2.138, 21.992], [8.894, 5.392, 19.656], [5.981, 5.637, 21.999], [7.446, 0.493, 19.886], [7.501, 4.061, 19.062], [7.399, 9.088, 18.12], [2.083, 2.369, 18.354], [4.958, 2.086, 18.178], [0.732, 9.136, 21.999], [0.583, 5.402, 13.047], [0.73, 5.639, 22.005], [4.019, 6.707, 16.328], [4.925, 5.246, 17.696], [2.205, 2.139, 23.384], [6.098, 0.32, 18.33], [8.746, 3.887, 23.76], [8.707, 2.143, 21.796], [3.909, 6.358, 14.107], [9.952, 0.495, 20.093], [3.46, 2.145, 21.8], [0.343, 0.578, 13.573], [10.117, 3.888, 22.288], [3.531, 2.006, 19.65], [5.121, 10.035, 16.742], [1.834, 6.596, 14.016], [8.529, 2.221, 19.648], [5.982, 9.137, 21.996], [1.799, 7.726, 19.899], [10.182, 5.83, 18.196], [3.458, 9.136, 21.803], [3.496, 3.887, 23.758], [8.704, 5.637, 21.803], [2.204, 5.637, 23.388], [3.281, 8.965, 19.594], [3.716, 7.563, 18.063], [8.75, 9.355, 19.63], [2.203, 9.136, 23.387], [0.891, 0.634, 18.417], [8.746, 0.39, 23.75], [8.745, 7.388, 23.762], [7.452, 9.136, 23.384], [7.393, 1.815, 17.616], [10.12, 0.388, 22.283], [6.305, 3.886, 23.809], [3.455, 5.637, 21.802], [7.454, 2.139, 23.38], [3.495, 7.387, 23.756], [4.87, 0.388, 22.285], [6.307, 0.39, 23.809], [1.055, 3.886, 23.815], [3.84, 5.732, 19.519], [7.452, 5.636, 23.386], [8.394, 2.046, 14.292], [6.057, 3.624, 17.364], [1.057, 0.389, 23.81], [1.055, 7.39, 23.819], [6.304, 7.388, 23.812], [9.857, 2.173, 18.212], [2.199, 5.853, 15.967], [2.199, 0.333, 19.942], [4.867, 3.887, 22.284], [8.706, 9.134, 21.801], [4.465, 3.85, 20.155], [2.179, 5.171, 18.857], [0.732, 2.14, 21.996], [4.867, 7.386, 22.286], [4.741, 0.196, 19.906], [8.982, 1.988, 16.273], [9.413, 7.408, 20.104], [9.865, 3.828, 20.228], [1.314, 4.176, 17.181], [7.711, 8.452, 15.926], [5.292, 3.175, 15.584], [10.008, 3.964, 15.909], [0.436, 1.199, 16.378], [0.441, 7.404, 18.789], [5.792, 0.086, 11.723], [8.819, 6.579, 15.801], [1.399, 1.328, 14.876], [9.004, 0.318, 13.963], [10.347, 9.158, 18.317], [6.854, 3.485, 13.395], [2.611, 10.023, 17.623], [2.246, 2.957, 14.939], [4.659, 7.501, 20.268], [1.341, 9.42, 12.407], [3.942, 2.308, 14.824], [8.687, 10.454, 15.808], [7.591, 4.13, 16.051], [3.177, 0.541, 15.165]]}, "structure_after_r2SCAN": {"cell_angstrom": [10.5, 10.5, 29.0], "elements": "Si Si O O Si O O Si O Si Si Si O O O O Si Si O O O O Si O O O O O Si O Si O O O O O Si O Si O Si O O O O O O O O O Si O Si Si Si Si O Si O O O O O Si Si O O O O O O Si O Hf O Hf O O O O O O O O O Hf O Hf Hf O O O O O O Hf Hf O Hf Hf O O O O O O Hf Hf O Hf Hf Hf O O Hf O Hf O O Hf O Hf O O Hf Hf O Hf O O O O O O Hf O O O O Hf O Hf O O Y Y O O O Ga O O Ga Ga O Y O O O Y Ga O O O", "tags": "01100001000110100010110101011010010101101011100000010111000111101101010122212111112121121221121211112112222111212221222222221211222111221122111111111111111111111111", "positions_angstrom": [[4.136, 7.156, 6.38], [6.837, 9.541, 12.125], [7.48, 3.108, 11.301], [8.192, 3.64, 8.698], [0.783, 10.255, 6.032], [3.46, 0.611, 9.064], [5.888, 6.121, 8.599], [5.478, 7.103, 13.605], [10.328, 5.417, 7.977], [1.398, 2.364, 6.526], [1.23, 7.497, 5.951], [3.52, 10.418, 16.03], [7.814, 9.0, 10.956], [1.045, 3.868, 6.102], [2.444, 2.847, 9.969], [9.166, 0.664, 8.897], [3.33, 0.616, 7.457], [4.938, 7.411, 8.995], [3.212, 9.075, 15.193], [4.761, 0.127, 6.917], [5.099, 2.234, 13.162], [6.168, 5.781, 13.091], [5.347, 4.935, 7.576], [3.325, 0.881, 11.634], [4.253, 4.158, 8.486], [0.895, 7.63, 14.246], [7.31, 9.97, 7.133], [1.498, 6.421, 9.764], [9.316, 8.328, 10.977], [4.71, 5.647, 6.261], [8.601, 3.581, 10.278], [0.608, 2.029, 7.906], [0.932, 1.259, 5.396], [1.072, 0.681, 10.115], [3.703, 7.352, 7.939], [3.435, 5.02, 10.912], [5.804, 9.42, 7.201], [4.889, 2.71, 10.633], [9.588, 5.623, 12.252], [8.168, 1.87, 6.752], [10.451, 1.534, 9.31], [9.794, 10.191, 6.628], [7.771, 9.966, 13.436], [5.81, 7.667, 15.162], [4.126, 7.394, 10.378], [0.265, 6.257, 5.508], [1.03, 7.616, 7.58], [5.348, 8.243, 6.133], [2.071, 10.156, 7.05], [5.714, 8.797, 8.705], [7.937, 3.423, 7.125], [9.953, 2.668, 10.316], [8.584, 0.428, 7.375], [2.554, 1.251, 10.22], [3.792, 3.743, 9.982], [2.781, 6.519, 10.737], [6.418, 3.913, 6.948], [10.377, 4.962, 6.415], [2.784, 7.264, 5.523], [5.793, 8.421, 12.672], [10.419, 9.335, 11.508], [9.102, 5.016, 10.844], [8.672, 5.212, 13.567], [0.256, 6.779, 8.746], [4.881, 1.499, 11.733], [9.263, 7.182, 12.115], [2.973, 2.084, 6.827], [9.628, 7.642, 9.508], [0.846, 8.879, 5.181], [2.278, 7.194, 12.099], [8.918, 4.305, 6.17], [8.834, 5.559, 15.178], [3.486, 1.086, 23.439], [10.106, 8.083, 21.976], [5.972, 2.834, 21.676], [8.818, 6.087, 19.367], [5.97, 6.333, 21.683], [7.427, 1.157, 19.621], [7.479, 4.724, 18.751], [7.347, 9.691, 17.903], [2.107, 3.003, 18.078], [4.947, 2.706, 17.866], [0.721, 9.832, 21.684], [0.544, 5.175, 12.68], [0.719, 6.334, 21.689], [3.917, 7.215, 16.046], [4.938, 5.87, 17.432], [2.193, 2.834, 23.068], [6.101, 0.939, 18.069], [8.735, 4.582, 23.444], [8.696, 2.839, 21.48], [3.917, 6.702, 13.944], [9.934, 1.195, 19.768], [3.448, 2.841, 21.484], [0.464, 0.657, 13.594], [10.106, 4.584, 21.973], [3.545, 2.656, 19.355], [5.085, 10.542, 16.515], [1.889, 6.051, 13.852], [8.523, 2.883, 19.334], [5.971, 9.833, 21.68], [1.738, 8.475, 19.684], [10.108, 6.564, 17.909], [3.447, 9.832, 21.487], [3.484, 4.583, 23.442], [8.693, 6.333, 21.488], [2.192, 6.332, 23.072], [3.251, 9.62, 19.286], [3.549, 8.117, 17.757], [8.742, 10.032, 19.337], [2.192, 9.832, 23.071], [0.9, 1.282, 18.11], [8.735, 1.086, 23.434], [8.733, 8.084, 23.446], [7.441, 9.832, 23.068], [7.393, 2.431, 17.391], [10.109, 1.084, 21.967], [6.294, 4.582, 23.494], [3.443, 6.333, 21.486], [7.443, 2.834, 23.064], [3.483, 8.083, 23.441], [4.859, 1.084, 21.97], [6.296, 1.086, 23.494], [1.043, 4.582, 23.5], [3.834, 6.403, 19.213], [7.441, 6.332, 23.071], [8.641, 2.494, 14.012], [6.055, 4.227, 17.088], [1.046, 1.085, 23.494], [1.043, 8.086, 23.504], [6.293, 8.084, 23.496], [9.895, 2.888, 17.918], [2.428, 5.888, 15.87], [2.182, 1.001, 19.641], [4.855, 4.583, 21.968], [8.695, 9.83, 21.486], [4.471, 4.512, 19.84], [2.062, 5.892, 18.81], [0.721, 2.835, 21.68], [4.856, 8.081, 21.97], [4.729, 0.859, 19.62], [9.011, 2.589, 16.012], [9.394, 8.094, 19.814], [9.848, 4.546, 19.89], [1.131, 4.808, 17.257], [7.56, 9.003, 15.71], [5.293, 3.754, 15.314], [10.14, 4.699, 15.633], [0.515, 1.962, 16.053], [0.439, 8.094, 18.536], [5.962, 0.315, 11.584], [8.553, 7.072, 15.584], [1.42, 1.922, 14.494], [9.108, 0.712, 13.866], [10.338, 9.831, 18.023], [6.884, 3.775, 13.232], [2.579, 10.596, 17.368], [2.342, 3.492, 14.132], [4.669, 8.179, 19.928], [1.438, 9.134, 12.933], [3.991, 2.828, 14.53], [8.663, 11.036, 15.708], [7.711, 4.503, 15.806], [3.156, 1.206, 15.044]]}, "run_times": ["melt and quench of 2 cells with the learned potential PET-MAD, 64 runs (164 atoms): 1,965 to 5,488 s each on 4 vCPUs (AMD EPYC, Intel Xeon).", "r²SCAN relaxation, 127 runs (164 atoms): 103 to 983 s each on 16 vCPUs (AMD EPYC, Intel Xeon).", "HSE06 single point, 4 runs (164 atoms): 441 to 606 s each on 16 vCPUs (AMD EPYC)."]}